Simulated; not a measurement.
{"formula": "Cs2NaTiF6", "space_group": "C2/m", "property": "electric field gradients and quadrupole couplings", "method": {"name": "r²SCAN+U (U = 1.4 eV on Ti)", "program": "dft", "known_error": "In our tests on 74 crystals, none a known magnet or with a U, 83 quadrupole couplings lay typically 10% from the measured ones, but small ones can be far off, and in four salts with nearly degenerate d orbitals Fe's Mössbauer splittings were mostly 1.6 to 3 times too large."}, "notes": ["The gradients are for atoms at rest. Vzz is the tensor's principal value of largest size. A coupling is the size of eQVzz/h, for the isotope's tabulated quadrupole moment Q (Stone, IAEA, INDC(NDS)-0833, 2021). A site's number counts its element's sites in the structure's order.", "The gradients are those of the magnetic state, whose order, uneven filling of the orbitals or slight distortion can give a site a gradient or an asymmetry that the structure's symmetry forbids. Where it makes a site's atoms differ, the largest is given. An NQR line leaves out the hyperfine field of that order, which would split it.", "The remaining notes are on the crystal's structure and ground state.", "In our tests on five chlorides and bromides, the gap in r²SCAN with a U was up to 1.5 eV too narrow. We have tested no fluoride, whose gap may be several eV too narrow.", "r²SCAN+U can choose the wrong magnetic order, or give one to a crystal that really has none.", "A U can give moments to a compound with one d electron that really has none, as it does the metal SrVO₃, and VO₂, whose ions really pair.", "With a U, an order of the d orbitals can distort a crystal far more than it really does."], "caution": "Some of these results are doubtful; see the notes after them.", "structure": {"cell": {"a": 10.914, "b": 6.316, "c": 10.804, "beta": 109.77}, "sites": [["Cs", "4i", 0.1311, 0, 0.3817], ["Cs", "4i", 0.2797, 0, 0.8464], ["Na", "4i", 0.406, 0, 0.2096], ["Ti", "2a", 0, 0, 0], ["Ti", "2d", 0, 0.5, 0.5], ["F", "4i", 0.1903, 0, 0.1109], ["F", "4i", 0.3935, 0, 0.6194], ["F", "8j", 0.037, 0.2274, 0.8918], ["F", "8j", 0.1073, 0.28, 0.6159]], "relaxed_in": "r²SCAN+U (U = 1.4 eV on Ti)", "starting_structure": "a calculated one from the Materials Project"}, "values": {"sites": {"Cs1": {"Vzz_1e21_V_per_m2": -0.55, "asymmetry": 0.9, "isotope": "133Cs", "quadrupole_coupling_size_MHz": 0.046, "highest_NQR_line_MHz": 0.009}, "Cs2": {"Vzz_1e21_V_per_m2": 1.25, "asymmetry": 0.07, "isotope": "133Cs", "quadrupole_coupling_size_MHz": 0.104, "highest_NQR_line_MHz": 0.022}, "Na": {"Vzz_1e21_V_per_m2": -0.27, "asymmetry": 0.83, "Vzz_axis": "towards a neighbouring F", "isotope": "23Na", "quadrupole_coupling_size_MHz": 0.672, "highest_NQR_line_MHz": 0.373}, "Ti1": {"Vzz_1e21_V_per_m2": 8.57, "asymmetry": 0.32, "isotope": "49Ti", "quadrupole_coupling_size_MHz": 51.2, "highest_NQR_line_MHz": 10.9}, "Ti2": {"Vzz_1e21_V_per_m2": 9.46, "asymmetry": 0.25, "isotope": "49Ti", "quadrupole_coupling_size_MHz": 56.5, "highest_NQR_line_MHz": 12.0}, "F1": {"Vzz_1e21_V_per_m2": 4.56, "asymmetry": 0.48}, "F2": {"Vzz_1e21_V_per_m2": 3.97, "asymmetry": 0.42}, "F3": {"Vzz_1e21_V_per_m2": 4.25, "asymmetry": 0.27}, "F4": {"Vzz_1e21_V_per_m2": 3.58, "asymmetry": 0.46}}}, "ground_state": {"method": "r²SCAN+U", "program": "dft", "energy_above_hull_meV_per_atom": 0, "magnetic_order": "ferromagnetic", "kind_of_order_is_decided_in_this_method": false}, "notes_on_the_results": {"notes": ["Where the asymmetry is near 1, Vzz's sign and axis say little.", "The remaining notes are on the crystal's structure and ground state.", "The crystal's relaxation began in space group R-3m with 20 atoms in the primitive cell, and didn't keep that symmetry.", "The magnetic order is undecided, since the lowest states are too close to rank with confidence.", "The electrons with a U may settle in several states, and this is the lowest that a search found in this cell."]}, "run_times": {"this_property": ["r²SCAN+U single point with electric field gradients (20 atoms, 108 k-points, spin-polarised): 30 s on 16 vCPUs (AMD EPYC)."]}}